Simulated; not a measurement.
{"formula": "Na5CoF8", "space_group": "Cmmm", "property": "effective masses", "method": {"name": "r²SCAN+U without spin–orbit coupling or phonons, as the bare bands' conductivity masses, averaged over each edge's carriers at 300 K", "program": "The DFT code and BoltzTraP2 26.3.1"}, "notes": ["A carrier's mass is the harmonic mean over directions.", "The distance to the next band is the least at one k-point, among the states within 0.1 eV of the edge.", "A density-of-states mass is that of one band with both spins which would hold as many carriers.", "The moments are held in their order, which a real crystal may have lost at 300 K. Another order, even of nearly the same energy, can halve or double a heavy mass.", "Values are capped at 50 mₑ. A heavier mass is only rough, and the interpolation's noise can make it far too light.", "These masses can depend strongly on the U, and with the same U two codes differed by a quarter in one of our tests. Real carriers in such a crystal may hop as small polarons, which are left out.", "Coordinates of k are in the reciprocal axes of the conventional cell.", "The remaining notes are on the crystal's structure and ground state.", "In our tests on five chlorides and bromides, the gap in r²SCAN with a U was up to 1.5 eV too narrow. We have tested no fluoride, whose gap may be several eV too narrow.", "r²SCAN+U can choose the wrong magnetic order, or give one to a crystal that really has none."], "caution": "Some of these results are doubtful; see the notes after them.", "values": {"electron_mass_mₑ": 47, "electron_masses_by_direction_mₑ": {"along a": 29, "along b": 40, "along c": "over 50"}, "electron_density_of_states_mass_mₑ": 12, "effective_density_of_conduction_states_at_300_K_per_cm3": 9.8e+20, "conduction_bottom_at": "zone-boundary point k = (0, 1, 0)", "distance_to_the_next_conduction_band_of_its_spin_eV": 0.11, "distance_to_the_conduction_bottom_of_the_other_spin_eV": 4.16, "hole_mass_mₑ": 32, "hole_masses_by_direction_mₑ": {"along c": 20, "along a": 26, "along b": "over 50"}, "hole_density_of_states_mass_mₑ": 13, "effective_density_of_valence_states_at_300_K_per_cm3": 1.2e+21, "valence_top_at": "Γ", "distance_to_the_next_valence_band_of_its_spin_eV": 0.12, "distance_to_the_valence_top_of_the_other_spin_eV": 0.06}, "structure": {"cell": {"a": 6.462, "b": 9.232, "c": 6.528}, "sites": [["Na", "2a", 0, 0, 0], ["Na", "8m", 0.25, 0.25, 0.2429], ["Co", "2d", 0, 0, 0.5], ["F", "4i", 0, 0.2369, 0], ["F", "4j", 0, 0.2128, 0.5], ["F", "8o", 0.2013, 0, 0.2872]], "relaxed_in": "r²SCAN+U (U = 2.3 eV on Co)", "starting_structure": "a calculated one, made by putting other elements into a structure from the Materials Project or the Crystallography Open Database and relaxing it with the learned potential PET-OMat"}, "ground_state": {"method": "r²SCAN+U", "program": "dft", "energy_above_hull_meV_per_atom": 33, "magnetic_order": "ferromagnetic", "kind_of_order_is_decided_in_this_method": false}, "notes_on_the_results": {"notes": ["Electrons, whose edge lies at the zone-boundary point k = (0, 1, 0): 29.0 mₑ along a, 39.7 along b and 210 along c, with a harmonic mean of 46.6. Their density-of-states mass, that of one band with both spins which would hold as many carriers as all their valleys do, is 11.5 mₑ. At the edge's own wavevector, the next band of its spin lies 0.17 eV higher. Among the states within 0.1 eV of the edge, that vertical distance falls to about 0.11 eV. The other spin's edge lies about 4.16 eV higher.", "Holes, whose edge lies at Γ: 20.5 mₑ along c, 26.4 along a and 130 along b, with a harmonic mean of 31.7. Their density-of-states mass, that of one band with both spins which would hold as many carriers as all their valleys do, is 13.3 mₑ. At the edge's own wavevector, the next band of its spin lies 0.23 eV lower. Among the states within 0.1 eV of the edge, that vertical distance falls to about 0.12 eV. The other spin's edge lies about 0.06 eV lower.", "HSE06 puts the conduction bottom at Γ, so the electrons' masses may differ from these.", "HSE06 puts the valence top at zone-boundary point k = (0, 0, 0.5), so the holes' masses may differ from these.", "The remaining notes are on the crystal's structure and ground state.", "The magnetic order is undecided, since the lowest states are too close to rank with confidence."], "on_the_method": {"known_error": "We have no test on magnets or on bands as narrow as its electrons' and holes', whose masses depend strongly on the functional and the U, and whose real carriers often hop as small polarons."}}, "run_times": {"this_property": ["r²SCAN+U single point with band energies, 4 runs (14 atoms, 192 k-points, spin-polarised): from 14 s (bands at 60 k-points) to 61 s (bands at 320 k-points) on 16 vCPUs, summing to 2.3 min.", "BoltzTraP2, band interpolation and Boltzmann transport (14 atoms, 11 bands, 80 irreducible k-points): 8 s on 4 vCPUs (AMD EPYC).", "Together these used 38 vCPU-minutes."]}}